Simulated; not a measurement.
{"formula": "Y3In5", "space_group": "Cmcm", "property": "surface energy and work function", "of": {"face": "(1 1 0)", "termination": "In, with In at 0.41 Å and 2 Y at 1.21 Å beneath it as cut"}, "method": {"name": "r²SCAN on a slab", "program": "dft", "known_error": "In our r²SCAN tests, work functions were 0.2 eV too low on average and up to 0.7 (37 faces of 16 crystals), and five elements' mean surface energies within 21% of measurement; compounds' are untested."}, "notes": ["The surface stress is rough: in our test on one face of a metal, it went from 0.8 to 1.9 N/m with the mesh and the thickness.", "The cut parts a slightly buckled plane of atoms, and a face that ends in the whole plane can have very different values.", "The cut breaks 24.2 Y–In (3.09 to 3.50 Å) and 3.0 In–In (3.31 Å) bonds per nm², for the two new faces together.", "The slab is bare and stoichiometric. A learned potential (PET-OMat) chose its cut and starting positions, from which r²SCAN relaxed it. A reconstruction may have been missed, and no other thickness was tried."], "structure": {"cell": {"a": 9.879, "b": 8.059, "c": 10.364}, "sites": [["Y", "4c", 0, 0.1259, 0.25], ["Y", "8e", 0.2969, 0, 0], ["In", "4c", 0, 0.5097, 0.25], ["In", "8f", 0, 0.1904, 0.5467], ["In", "8g", 0.2156, 0.7918, 0.25]], "relaxed_in": "r²SCAN", "starting_structure": "a calculated one from the Materials Project", "slab": {"atoms": 32, "thickness_A": 12.5, "surface_cell": {"a": 6.37, "b": 10.36, "gamma": 90.0}}}, "values": {"surface_energy_J_per_m2": 0.96, "work_function_eV": 3.84, "tensile_surface_stress_averaged_over_directions_N_per_m": 0.8, "outer_atoms_move_out_from_slab_middle_A": {"In": 0.01}}, "ground_state": {"method": "r²SCAN", "program": "dft", "energy_above_hull_meV_per_atom": 0, "magnetic_order": "none"}, "notes_on_the_results": {"notes": ["Another cut of this face gives 0.97 J/m²."]}, "run_times": {"this_property": ["The learned potential PET-OMat, first guess at the structure, which DFT may not use (16 atoms): 10 s on 4 vCPUs (AMD EPYC).", "The learned potential PET-OMat, screening and relaxations of candidate slabs, 3 runs (at most 112 atoms): from 36 s (1 face) to 7.3 min (13 faces) on 16 vCPUs, summing to 8.8 min.", "r²SCAN relaxation in a fixed cell, 5 runs (cell with vacuum): from 22 s (16 atoms, 36 k-points, 5 steps) to 82 s (32 atoms, 24 k-points, 6 steps) on 16 vCPUs (AMD EPYC), summing to 3.9 min.", "r²SCAN single point, 8 runs: from 23 s (16 atoms, 81 k-points, cell with vacuum) to 64 s (16 atoms, 585 k-points) on 16 vCPUs (AMD EPYC), summing to 5.9 min.", "Together these used 5.0 vCPU-hours.", "These runs were for 5 cuts of its faces together."]}}